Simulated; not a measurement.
{"formula": "Ho3Ru2Ge3", "space_group": "Cmcm", "property": "Bader charges", "method": {"name": "r²SCAN, with Bader's analysis of the density", "program": "our DFT code", "known_error": "In our tests on ten compounds of lanthanides with 4f in the core, our DFT code's charge on the lanthanide was 0.03 to 0.08 e higher than VASP's, and no other element's differed by more."}, "notes": ["Sites are numbered by element in the order of the structure's list, and are given only where an element's atoms differ by 0.05 e or more.", "A Bader charge is not an oxidation state: in a salt it's usually smaller, and in an alloy it also counts how the atoms share the space.", "Our own script averages the atoms' charges, and gives any maximum of the density on a bond between two like atoms of a non-metal or metalloid to those atoms.", "Electrons between the atoms, as in an electride, count as an atom's unless the density has a maximum there.", "The remaining notes are on the crystal's structure and ground state.", "Ho is calculated as trivalent, with its 4f electrons held in the core, so their moment and levels are left out. Its PAW file is pslibrary's, regenerated with an added f projector that was set by agreement with VASP."], "values": {"mean_charges_e": {"Ho": 1.54, "Ru": -1.01, "Ge": -0.86}, "charges_of_unlike_sites_e": {"Ge1": -1.48, "Ge2": -0.55}, "mean_basin_volumes_Å3": {"Ho": 16.8, "Ru": 21.6, "Ge": 21.3}}, "structure": {"cell": {"a": 4.23, "b": 10.752, "c": 13.846}, "sites": [["Ho", "4c", 0, 0.1468, 0.25], ["Ho", "8f", 0, 0.4209, 0.1125], ["Ru", "8f", 0, 0.2866, 0.5822], ["Ge", "4c", 0, 0.8362, 0.25], ["Ge", "8f", 0, 0.1164, 0.0406]], "relaxed_in": "r²SCAN", "starting_structure": "a calculated one from the Materials Project"}, "ground_state": {"method": "r²SCAN", "program": "our DFT code", "energy_above_hull_meV_per_atom": 12, "magnetic_order_without_4f_moments": "none"}, "run_times": {"this_property": ["Our DFT code, r²SCAN single point with Bader charges (16 atoms, 288 k-points): 26 s on 16 vCPUs (AMD EPYC)."]}}